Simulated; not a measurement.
{"formula": "CsRbNa2Br4", "space_group": "P2/m", "property": "band gap", "method": {"name": "HSE06, without phonons or spin–orbit coupling, but for the values that name the coupling", "program": "dft"}, "notes": ["The change that spin–orbit coupling makes to the gap is from HSE06 made self-consistent with it."], "values": {"band_gap_eV": 5.24, "gap_type": "direct", "valence_top_at": "Γ", "conduction_bottom_at": "Γ", "least_direct_gap_eV": 5.24, "band_gap_with_spin_orbit_eV": 5.09, "least_direct_gap_with_spin_orbit_eV": 5.09}, "structure": {"cell": {"a": 7.78, "b": 4.477, "c": 8.156, "beta": 108.45}, "sites": [["Cs", "1a", 0, 0, 0], ["Rb", "1e", 0.5, 0.5, 0], ["Na", "1f", 0, 0.5, 0.5], ["Na", "1g", 0.5, 0, 0.5], ["Br", "2m", 0.243, 0, 0.7076], ["Br", "2n", 0.2731, 0.5, 0.2986]], "relaxed_in": "r²SCAN+rVV10", "starting_structure": "a calculated one from the Alexandria database"}, "ground_state": {"method": "r²SCAN+rVV10", "program": "dft", "energy_above_hull_meV_per_atom": 52, "band_gap_eV": 4.62, "magnetic_order": "none"}, "notes_on_the_results": {"on_the_method": {"known_error": "In our tests on ten ionic halides to which it gave 4 to 6 eV, HSE06 was 1.1 to 2.6 eV narrower than the measured band gap."}}, "run_times": {"this_property": ["HSE06 single point with band energies, 2 runs (8 atoms): 10 s (16 k-points, bands at 1 k-point) and 19 s (30 k-points, bands at 7 k-points) on 16 vCPUs (Intel Xeon).", "r²SCAN+SOC single point with band energies (8 atoms, 32 k-points, with a search for the band edges over many further k-points): 5 s on 16 vCPUs (Intel Xeon).", "HSE06+SOC single point (8 atoms, 16 k-points): 67 s on 16 vCPUs (Intel Xeon).", "r²SCAN single point, 2 runs (8 atoms): 9 s (32 k-points) and 16 s (144 k-points) on 4 vCPUs (Intel Xeon).", "r²SCAN single point with band energies, 2 runs (8 atoms, 32 k-points): 8 s (bands at 5 k-points) and 24 s (bands at 96 k-points) on 4 vCPUs (Intel Xeon).", "Together these used 31 vCPU-minutes."]}}